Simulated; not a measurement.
{"material": "amorphous Zr₅₂B₂₇Ti₂₁", "family": "amorphous metals", "design": {"base": "Zr", "second": "B", "second_percent": 27, "third": "Ti", "third_percent": 21, "fourth": null, "fourth_percent": 0}, "nominal_atomic_percent": {"B": 27.0, "Ti": 21.0, "Zr": 52.0}, "method": "One cell of this glass, which learned potentials quenched from the melt and DFT then relaxed. One cell's values scatter about the glass's. So fast a quench leaves more disorder than a real glass has, and the composition may really crystallise or unmix. VASP then calculated the cells in r²SCAN at one k-point, without spin. A cell counts as relaxed if no force is over 0.15 eV/Å. For the moduli, our DFT code relaxed the atoms of this cell further, to a tolerance of 0.01 eV/Å, in r²SCAN at one k-point, at VASP's volume and with spin treated as in VASP. No atom moved by more than 0.12 Å. Our DFT code then relaxed the atoms again under each of six strains, at ±1%. A cell gives no moduli if an atom then moves by over 0.15 Å. One k-point is coarse for a metal, so a finer mesh could move the moduli either way. The moduli are Voigt's averages, an upper bound. Neighbours are counted within the mean of their solid-angle shells (but within 0.4 Å of the sum of their covalent radii for a pair of B or P with B, Si, P or Ge), and their means are over the atoms. The mean bond length averages each kind of bond's median. The formation energy is from the elements' crystals and molecules, whose runs had their own cutoff and k-meshes, with no correction.", "check_against_measurements": {"summary": "Against measurements on amorphous metals, this method's mean error, and its root-mean-square error in a change, were: density 3% high and 9% (31 cases); Young's modulus 9% low and 17% (58 cases, and 2 with no value). Over amorphous materials of all sorts, they were 1% high and 2% for 50 bond lengths, and 1% high and 13% for 53 coordination numbers. No formation energy or thermal conductivity was compared. Magnetisations were compared almost only for alloys rich in Fe, Co and Ni. The spins start parallel, so a dilute alloy can keep a moment here and really be no ferromagnet, as Co₄₅Y₅₅ did, with 0.12 T. Moduli for which DFT relaxed the atoms under strain, as here, weren't compared with measurements. In those that were, a learned potential proposed how the atoms shift, which relaxes them less fully, and so gives stiffer values. So this record's method is probably further below measured moduli, on average, than that comparison shows.", "properties": {"density": {"bar": "missed, with an error in a change of 9%, against a bar of 5.5% and 80% for predicting no change", "least_change_taken_as_resolved": "10%"}, "Young's modulus": {"bar": "unchecked", "least_change_taken_as_resolved": "22%"}}}, "atoms_in_the_cell": {"B": 26, "Ti": 21, "Zr": 51}, "density_g_per_cm3": 5.843, "youngs_modulus_gpa": 98.804, "mean_coordination": 11.592, "mean_bond_length_angstrom": 2.873, "formation_energy_ev_per_atom": -0.17, "bulk_modulus_gpa": 112.117, "shear_modulus_gpa": 36.51, "failures": [], "structure_from_the_learned_potential": {"cubic_cell_side_angstrom": 11.925, "positions_angstrom": {"B": [[11.456, 6.777, 0.189], [0.369, 0.35, 9.077], [2.959, 6.825, 0.344], [2.073, 0.002, 9.662], [2.976, 8.577, 11.687], [10.437, 7.617, 3.762], [11.322, 9.142, 3.528], [3.202, 5.475, 11.036], [3.264, 3.672, 11.481], [1.911, 5.493, 5.211], [8.218, 2.189, 2.729], [2.212, 8.759, 6.999], [5.365, 4.055, 5.464], [7.815, 11.4, 0.035], [8.209, 10.674, 8.682], [4.547, 0.524, 0.96], [1.018, 8.979, 8.201], [8.449, 6.0, 6.852], [11.506, 8.217, 8.605], [1.839, 11.828, 3.133], [5.68, 2.087, 9.667], [6.659, 4.93, 11.302], [8.098, 1.148, 11.706], [10.011, 10.365, 3.021], [7.927, 6.931, 5.533], [2.456, 11.566, 4.743]], "Ti": [[7.697, 4.567, 4.895], [0.571, 6.861, 3.874], [4.007, 10.16, 6.173], [4.909, 4.232, 9.838], [5.476, 5.703, 3.92], [6.82, 0.649, 1.675], [7.867, 2.929, 10.028], [1.318, 6.65, 7.332], [3.45, 4.526, 6.906], [10.089, 5.987, 5.32], [10.182, 7.953, 10.396], [2.795, 6.295, 2.838], [3.654, 6.606, 8.527], [3.752, 1.298, 10.799], [3.362, 4.04, 4.276], [1.153, 8.03, 1.212], [1.534, 1.705, 4.757], [11.425, 1.357, 6.847], [6.892, 0.179, 9.972], [9.441, 0.154, 1.654], [8.031, 9.564, 10.64]], "Zr": [[0.488, 10.121, 10.333], [5.873, 2.58, 0.066], [10.039, 2.859, 4.242], [6.045, 8.637, 4.823], [11.908, 10.68, 1.529], [4.548, 0.168, 8.313], [6.071, 9.206, 8.331], [0.922, 1.627, 11.233], [4.027, 1.392, 5.719], [3.122, 2.251, 1.818], [9.883, 2.693, 0.655], [11.577, 11.408, 4.595], [5.938, 2.552, 3.651], [3.211, 9.554, 9.287], [9.089, 9.266, 4.872], [7.611, 6.148, 9.41], [0.153, 1.468, 2.234], [7.963, 6.983, 3.162], [1.282, 7.177, 10.329], [6.041, 6.031, 6.938], [7.343, 7.206, 0.372], [8.601, 0.898, 7.552], [8.78, 8.264, 7.621], [6.533, 11.296, 6.082], [6.15, 2.758, 7.353], [4.706, 5.148, 1.047], [0.731, 4.054, 3.423], [10.069, 8.473, 1.422], [9.849, 0.044, 10.466], [9.038, 3.754, 7.221], [9.85, 5.186, 11.173], [2.033, 9.431, 3.851], [7.455, 9.954, 2.193], [8.459, 0.395, 4.304], [2.57, 11.093, 0.706], [7.684, 4.321, 1.69], [10.647, 5.927, 8.353], [11.754, 8.515, 6.0], [4.902, 7.315, 10.736], [0.394, 4.046, 6.446], [4.491, 11.421, 3.261], [10.946, 2.678, 9.302], [1.596, 11.201, 7.127], [1.695, 4.361, 9.464], [1.233, 4.889, 0.549], [5.352, 10.414, 11.739], [2.175, 2.003, 8.186], [10.478, 5.536, 2.206], [4.453, 8.279, 1.893], [10.621, 10.561, 7.866], [3.477, 7.239, 5.562]]}}, "structure_relaxed_by_dft": {"cubic_cell_side_angstrom": 11.906, "positions_angstrom": {"B": [[11.278, 6.77, 0.133], [0.372, 0.497, 9.099], [2.82, 6.777, 0.416], [2.044, 0.045, 9.696], [2.812, 8.503, 11.81], [10.514, 7.525, 3.548], [11.381, 9.066, 3.412], [3.079, 5.401, 11.132], [3.114, 3.582, 11.401], [2.057, 5.419, 5.222], [8.759, 2.026, 2.561], [2.329, 8.793, 7.096], [5.461, 3.969, 5.41], [7.739, 11.41, 11.799], [8.062, 10.642, 8.531], [4.606, 0.532, 1.089], [1.062, 8.964, 8.243], [8.491, 5.985, 6.892], [11.515, 8.215, 8.653], [1.805, 11.814, 3.21], [5.507, 2.098, 9.587], [6.589, 4.926, 11.33], [8.034, 1.192, 11.502], [10.06, 10.427, 2.926], [8.002, 6.885, 5.512], [2.497, 11.604, 4.769]], "Ti": [[7.76, 4.559, 5.027], [0.602, 6.741, 4.219], [4.035, 10.196, 6.17], [4.811, 4.256, 9.796], [5.491, 5.756, 3.872], [7.001, 0.776, 1.593], [7.764, 2.978, 10.007], [1.339, 6.657, 7.256], [3.537, 4.565, 6.875], [10.107, 5.985, 5.315], [10.067, 7.963, 10.336], [2.729, 6.235, 2.856], [3.717, 6.751, 8.413], [3.737, 1.199, 10.921], [3.498, 3.984, 4.235], [0.952, 7.836, 1.451], [1.469, 1.727, 4.698], [11.435, 1.357, 7.042], [6.796, 0.243, 9.84], [9.539, 11.835, 1.18], [8.026, 9.608, 10.577]], "Zr": [[0.383, 10.196, 10.365], [5.772, 2.564, 0.038], [10.186, 2.897, 4.499], [6.1, 8.582, 4.745], [0.184, 10.667, 1.636], [4.511, 0.18, 8.294], [5.959, 9.181, 8.368], [0.896, 1.605, 11.333], [4.049, 1.423, 5.714], [2.995, 2.145, 1.878], [9.837, 2.714, 0.456], [11.589, 11.321, 4.685], [6.062, 2.412, 3.676], [3.164, 9.659, 9.454], [9.15, 9.157, 4.763], [7.467, 6.221, 9.345], [11.683, 1.442, 2.394], [8.039, 6.831, 3.133], [1.24, 7.256, 10.349], [6.031, 6.052, 6.816], [7.163, 7.262, 0.403], [8.606, 0.848, 7.308], [8.666, 8.292, 7.533], [6.562, 11.22, 6.076], [6.2, 2.751, 7.343], [4.561, 5.051, 1.111], [0.865, 4.031, 3.241], [9.981, 8.488, 1.331], [9.754, 0.237, 10.115], [9.126, 3.738, 7.404], [9.425, 5.313, 11.279], [2.061, 9.4, 3.933], [7.419, 9.985, 2.135], [8.579, 0.275, 4.094], [2.641, 10.98, 0.752], [7.615, 4.164, 1.736], [10.591, 5.976, 8.401], [11.779, 8.586, 6.021], [4.753, 7.266, 10.783], [0.527, 3.983, 6.402], [4.564, 11.346, 3.287], [11.133, 2.945, 9.442], [1.616, 11.243, 7.206], [1.806, 4.521, 9.292], [0.959, 4.828, 0.332], [5.392, 10.452, 11.754], [2.328, 2.085, 8.352], [10.479, 5.458, 2.242], [4.386, 8.24, 1.963], [10.613, 10.475, 7.799], [3.519, 7.292, 5.519]]}}, "run_times": ["tight r²SCAN relaxation in our DFT code, 6 runs (98 to 102 atoms): 37 to 120 s each on 16 vCPUs (AMD EPYC, Intel Xeon).", "r²SCAN relaxations in our DFT code at a strain of each sign, 17 runs (98 to 102 atoms): 48 to 234 s each on 16 vCPUs (AMD EPYC, Intel Xeon)."]}